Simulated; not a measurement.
{"formula": "La2Au3Si", "space_group": "Fmmm", "property": "Mössbauer parameters", "of": {"nucleus": "197Au"}, "method": {"name": "r²SCAN", "program": "dft", "known_error": "Those of linear gold(I) were 11 to 38% too small, and those of square-planar gold(III) up to 1.9 mm/s off, most of all where the measured one is near zero."}, "notes": ["Spin–orbit coupling is left out, which can move the gradients at and beside Au. In our tests it moved some heavy elements' by next to nothing, and Bi's in Bi₂Se₃ by over half.", "The line was fitted to shifts from −1.47 to +2.45 mm/s, so one outside that range may be further off."], "structure": {"cell": {"a": 7.885, "b": 9.159, "c": 15.86}, "sites": [["La", "8f", 0.25, 0.25, 0.25], ["La", "8g", 0.2355, 0, 0], ["Au", "8i", 0, 0, 0.1758], ["Au", "16m", 0, 0.2355, 0.4126], ["Si", "8i", 0, 0, 0.3354]], "relaxed_in": "r²SCAN", "starting_structure": "a calculated one from the Alexandria database"}, "values": {"sites": {"Au1": {"isomer_shift_mm_per_s": null, "quadrupole_splitting_mm_per_s": 4.76, "Vzz_1e21_V_per_m2": 43.7, "asymmetry": 0.41, "Vzz_axis": "along a"}, "Au2": {"isomer_shift_mm_per_s": null, "quadrupole_splitting_mm_per_s": 4.71, "Vzz_1e21_V_per_m2": 43.1, "asymmetry": 0.44, "Vzz_axis": "along a"}}}, "ground_state": {"method": "r²SCAN", "program": "dft", "energy_above_hull_meV_per_atom": 15, "magnetic_order": "none"}, "notes_on_the_results": {"notes": ["The parameters are for atoms at rest. Velocities are for the γ ray of 77.3 keV. The splitting has the sign of eQVzz, for the ground level's tabulated quadrupole moment Q of +547 mb (Stone, IAEA, INDC(NDS)-0833, 2021). A site's number counts its element's sites in the structure's order.", "At Au1 the isomer shift comes out as +5.10 mm/s.", "At Au2 the isomer shift comes out as +5.10 mm/s.", "By Löwdin's projections in the DFT code, Au1's d orbitals hold 9.60 electrons, and dxy + dx²−y² − (dxz + dyz)/2 − dz² is −0.05, with z along the axis of Vzz; Au2's d orbitals hold 9.60 electrons, and dxy + dx²−y² − (dxz + dyz)/2 − dz² is −0.04, with z along the axis of Vzz. These counts move charge from anions to cations, so they compare only between sites with like neighbours, and to about 0.03 electron. A positive imbalance makes Vzz more positive, but uneven p orbitals, which aren't counted, often outweigh it.", "The isomer shift is against a source in Pt, from the density at the nucleus by a straight line that is fitted to the measured shifts of 12 sites. It misses those by nearly a fifth of their range, so the shift isn't given as a value."]}, "run_times": {"this_property": ["r²SCAN single point with electric field gradients (12 atoms, 720 k-points): 3.3 min on 4 vCPUs (Intel Xeon).", "r²SCAN single point with electric field gradients on a coarser k-mesh as a check (12 atoms, 320 k-points): 53 s on 4 vCPUs (Intel Xeon).", "r²SCAN single point (12 atoms, 320 k-points): 19 s on 16 vCPUs (AMD EPYC).", "Together these used 22 vCPU-minutes."]}}